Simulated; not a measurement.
{"formula": "C17H11LaO11", "space_group": "P-1", "property": "relaxed structure and formation energy", "method": {"name": "r²SCAN+rVV10", "program": "dft", "known_error": "On molecular and organic crystals with hydrogen in our tests, none with a Hubbard U, it put 14 formation energies 0.1 eV per atom below their measured enthalpies, and made volumes 5% too small, on average. Its competing phases and elements may have used any of our builds. Put on one zero, their energies agreed within 0.13 meV per atom in nine of ten, but about one magnetic run in fifty ended in another state."}, "notes": ["The hull is built from a list of measured and predicted phases of these elements, in the same method. Most of those were relaxed by a learned potential and then loosely by DFT, which in a few left the potential's cell as it was.", "The formation energy leaves out zero-point energy, which matters with so much hydrogen.", "An organic compound can lie far above the hull and still keep, since its bonds change only over high barriers.", "The groups are judged by their atoms' distances, and leave out bonds to metals.", "A label such as H1 counts that element's sites, in the structure's order.", "The formation energy is relative to double hcp La, H₂ molecules, graphite and O₂ molecules.", "Our list of phases has no other structure of this formula, so none was compared.", "The gap in r²SCAN+rVV10 is typically 20 to 30% too narrow, by our tests."], "structure": {"cell": {"a": 8.878, "b": 8.755, "c": 12.609, "alpha": 82.04, "beta": 69.42, "gamma": 59.58}, "sites": [["La", "2i", 0.083, 0.2686, 0.0903], ["H", "2i", 0.0573, 0.0325, 0.3514], ["H", "2i", 0.0623, 0.5431, 0.2693], ["H", "2i", 0.13, 0.5068, 0.6008], ["H", "2i", 0.1578, 0.2379, 0.5591], ["H", "2i", 0.217, 0.9005, 0.9847], ["H", "2i", 0.261, 0.6095, 0.5158], ["H", "2i", 0.3463, 0.8674, 0.3893], ["H", "2i", 0.3896, 0.9331, 0.9382], ["H", "2i", 0.3832, 0.8325, 0.7808], ["H", "2i", 0.4508, 0.6868, 0.0349], ["H", "2i", 0.4975, 0.491, 0.6408], ["C", "2i", 0.1116, 0.9806, 0.6985], ["C", "2i", 0.1537, 0.647, 0.0591], ["C", "2i", 0.1814, 0.5608, 0.249], ["C", "2i", 0.2464, 0.6178, 0.1432], ["C", "2i", 0.2404, 0.4951, 0.523], ["C", "2i", 0.2583, 0.0288, 0.6714], ["C", "2i", 0.2624, 0.1647, 0.5996], ["C", "2i", 0.2667, 0.5302, 0.3293], ["C", "2i", 0.3259, 0.1262, 0.2389], ["C", "2i", 0.3375, 0.3875, 0.8387], ["C", "2i", 0.3916, 0.9345, 0.724], ["C", "2i", 0.3972, 0.6442, 0.1171], ["C", "2i", 0.4019, 0.2049, 0.583], ["C", "2i", 0.4251, 0.5443, 0.3015], ["C", "2i", 0.4564, 0.898, 0.3717], ["C", "2i", 0.4636, 0.0309, 0.2993], ["C", "2i", 0.4877, 0.6039, 0.1955], ["O", "2i", 0.0301, 0.0154, 0.6214], ["O", "2i", 0.0721, 0.9101, 0.787], ["O", "2i", 0.0689, 0.5625, 0.0673], ["O", "2i", 0.1562, 0.7539, 0.9815], ["O", "2i", 0.1625, 0.1511, 0.2834], ["O", "2i", 0.1856, 0.4855, 0.4333], ["O", "2i", 0.2164, 0.498, 0.7947], ["O", "2i", 0.2588, 0.9857, 0.9862], ["O", "2i", 0.3204, 0.2782, 0.9106], ["O", "2i", 0.3764, 0.1799, 0.1411], ["O", "2i", 0.4103, 0.3451, 0.5231]], "relaxed_in": "r²SCAN+rVV10", "before_relaxation": {"source": "a measured one from the Crystallography Open Database", "space_group": "P-1", "cell": {"a": 8.893, "b": 8.933, "c": 12.674, "alpha": 81.26, "beta": 69.66, "gamma": 60.96}, "sites": [["La", "2i", 0.083, 0.2695, 0.0862], ["H", "2i", 0.0569, 0.0155, 0.3479], ["H", "2i", 0.0842, 0.5345, 0.2695], ["H", "2i", 0.1607, 0.491, 0.5962], ["H", "2i", 0.1823, 0.2173, 0.565], ["H", "2i", 0.2202, 0.9026, 0.9986], ["H", "2i", 0.2709, 0.5848, 0.5146], ["H", "2i", 0.3538, 0.8774, 0.3837], ["H", "2i", 0.3755, 0.9433, 0.9552], ["H", "2i", 0.385, 0.8462, 0.7806], ["H", "2i", 0.4432, 0.6814, 0.0477], ["H", "2i", 0.4984, 0.4987, 0.6481], ["C", "2i", 0.117, 0.9744, 0.7029], ["C", "2i", 0.1537, 0.6447, 0.0628], ["C", "2i", 0.1874, 0.5523, 0.2514], ["C", "2i", 0.2502, 0.6108, 0.1467], ["C", "2i", 0.2552, 0.4808, 0.5233], ["C", "2i", 0.2642, 0.0233, 0.6751], ["C", "2i", 0.2704, 0.1563, 0.6026], ["C", "2i", 0.276, 0.5192, 0.3309], ["C", "2i", 0.3266, 0.1256, 0.2312], ["C", "2i", 0.3297, 0.3974, 0.8387], ["C", "2i", 0.394, 0.9327, 0.7289], ["C", "2i", 0.4033, 0.636, 0.1185], ["C", "2i", 0.4092, 0.1969, 0.587], ["C", "2i", 0.4348, 0.5331, 0.3007], ["C", "2i", 0.4536, 0.9001, 0.3662], ["C", "2i", 0.4622, 0.0309, 0.2934], ["C", "2i", 0.4948, 0.5936, 0.1956], ["O", "2i", 0.0347, 0.0119, 0.6259], ["O", "2i", 0.0778, 0.903, 0.79], ["O", "2i", 0.0792, 0.5526, 0.0656], ["O", "2i", 0.1429, 0.7615, 0.9927], ["O", "2i", 0.1645, 0.1499, 0.2757], ["O", "2i", 0.1968, 0.4714, 0.4353], ["O", "2i", 0.2076, 0.5108, 0.7982], ["O", "2i", 0.2588, 0.987, 0.9965], ["O", "2i", 0.3129, 0.2846, 0.9071], ["O", "2i", 0.3785, 0.1774, 0.1338], ["O", "2i", 0.4214, 0.3344, 0.5243]]}}, "values": {"formation_energy_eV_per_atom": -0.741, "energy_above_hull_meV_per_atom": 184, "cohesive_energy_eV_per_atom": 5.55, "band_gap_eV": 3.25, "gap_is_direct": false, "least_direct_gap_eV": 3.26, "density_g_per_cm3": 2.23, "volume_Å3_per_atom": 9.88, "magnetic_order": "none", "covalent_groups_of_non_metals_per_formula_unit": {"C17H9O10": 1, "H2O": 1}, "dimensions_of_bonding": 2, "is_polar": false, "nearest_neighbours_Å": {"H–O": 0.98, "H–C": 1.08, "C–O": 1.23, "C–C": 1.39, "La–O": 2.42}, "neighbours": {"La": "9 O at 2.42 to 2.70 Å", "H1, H5 and H8": "1 O at 0.98 to 1.00 Å, facing 1 O at 1.63 to 1.74 Å (O–H···O 163 to 178°)", "H2, H3, H4, H6, H7, H9, H10 and H11": "1 C at 1.08 to 1.09 Å", "C1, C2, C9 and C10": "2 O at 1.23 to 1.32 Å (120 to 126° apart) and 1 C at 1.48 to 1.50 Å", "C3, C7, C11, C12, C14 and C15": "1 H at 1.08 Å and 2 C at 1.39 to 1.40 Å (C–C–C 119 to 120°)", "C4, C6, C16 and C17": "3 C at 1.39 to 1.50 Å", "C5": "2 H at 1.09 Å (111° apart) and 2 O at 1.41 Å (O–C–O 113°)", "C8 and C13": "1 O at 1.37 Å and 2 C at 1.39 Å", "O1": "1 H at 1.00 Å and 1 C at 1.32 Å", "O2, O4, O5, O7, O9 and O10": "1 C at 1.23 to 1.27 Å and 1 La at 2.44 to 2.70 Å", "O3": "1 C at 1.27 Å and 2 La at 2.49 and 2.65 Å", "O6 and O11": "2 C at 1.37 to 1.41 Å (117° apart)", "O8": "2 H at 0.98 and 0.99 Å (107° apart) and 1 La at 2.42 Å"}, "lowest_mixture_of_other_formulas": [{"formula": "H2O", "space_group": "R-3", "share_of_atoms": 0.412, "formation_energy_eV_per_atom": -1.067, "structure_is_from": "the Materials Project"}, {"formula": "C", "share_of_atoms": 0.375}, {"formula": "La2(CO3)3", "space_group": "I2_13", "share_of_atoms": 0.175, "formation_energy_eV_per_atom": -2.474, "structure_is_from": "our own calculations"}, {"formula": "CO2", "space_group": "Pa-3", "share_of_atoms": 0.037, "formation_energy_eV_per_atom": -1.384, "structure_is_from": "the Materials Project"}], "energy_above_that_mixture_meV_per_atom": 184}, "measured": ["Measured at 110 K: a = 8.893 Å, b = 8.933 Å, c = 12.674 Å, α = 81.26°, β = 69.66° and γ = 60.96° (Karmakar and Goldberg, CrystEngComm, 2011; COD 7205377). The relaxed volume is 4.2% smaller. In the measured cell, the relaxed fractional coordinates put every atom but H within 0.15 Å of its measured place, and every H within 0.24 Å. A measured place of H is often rough, above all where it was found with X-rays, which hardly see H and put it too near the atom that it is bonded to."], "notes_on_the_results": {"notes": ["DFT reaches this structure both by itself and after a learned potential has taken the relaxation's first steps. No distortion of lower symmetry was looked for, except any that an order of spins or orbitals brings, so the crystal may be unstable against one.", "Through its 9 O, La shares an edge with 1 La. That count leaves out C.", "The strongest bonds, judged by their lengths, form layers, and the shortest contact between those is H–O at 1.63 Å. Between atoms other than H it is O–O at 2.63 Å.", "No moments survive from a start with parallel spins.", "The band gap is indirect, from a point near k = (−0.22, 0.04, 0.11) to the zone-boundary point k = (0, 0, 0.5). At their nearest, the two edges' k-points lie 0.25 Å⁻¹ apart. The least direct gap lies at a point near k = (−0.19, 0.02, 0.23). Here k is in the reciprocal axes of the conventional cell."]}, "run_times": {"relaxation_and_ground_state": ["The learned potential PET-MAD, first guess at the structure, which DFT may not use (80 atoms): 77 s on 4 vCPUs (AMD EPYC).", "r²SCAN+rVV10 single point, 2 runs (80 atoms, 12 k-points, spin-polarised): 20 to 22 s each on 16 vCPUs (AMD EPYC).", "r²SCAN+rVV10 relaxation, 5 runs (80 atoms): from 14 s (12 k-points, 2 steps) to 36 s (12 k-points, 9 steps) on 16 vCPUs (AMD EPYC), summing to 2.6 min.", "r²SCAN+rVV10 single point with band energies, 2 runs (80 atoms, 12 k-points): 30 s (bands at 46 k-points) and 49 s (bands at 96 k-points) on 16 vCPUs (AMD EPYC).", "Together these used 79 vCPU-minutes."]}}